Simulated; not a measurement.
{"formula": "LaGaO3", "space_group": "R-3c", "property": "vacancy", "of": {"defect": "Ga vacancy", "charge": 0}, "method": {"name": "r²SCAN supercell, relaxed in a fixed cell", "program": "dft", "known_error": "In 25 pure metals the vacancy's energy was 0.3 eV from the measured one on average and up to 1.1 eV off, and five vacancies other than O's in compounds with a gap were 0.2 to 1.1 eV too low; no alloy or metallic compound was checked, and of magnetic compounds only two oxides, whose O vacancies were 0.3 and 0.9 eV too high."}, "notes": ["Those differ slightly, which adds to the error of any difference between the runs, and can by itself fail a check.", "It is in a supercell of 80 atoms that repeats every 11.0 Å.", "In the compound the chemical potential of Ga is at most its element's, and wherever it is lower, the vacancy costs less by as much.", "Only the neutral defect was calculated, though in a crystal with a gap a charged one may cost less.", "The remaining notes are on the crystal's structure and ground state.", "The gap in r²SCAN is typically 20 to 30% too narrow, by our tests."], "caution": "Some of these results are doubtful; see the notes after them.", "values": {"formation_energy_with_its_atom_put_in_its_element_eV": 9.07, "the_same_with_no_atom_moved_eV": 10.45, "element_as": "α-Ga (space group Cmce)", "change_of_net_moment_muB": 1.0}, "structure": {"cell": {"a": 5.531, "c": 13.351}, "sites": [["La", "6a", 0, 0, 0.25], ["Ga", "6b", 0, 0, 0], ["O", "18e", 0.4389, 0, 0.25]], "relaxed_in": "r²SCAN", "starting_structure": "a calculated one from the Materials Project"}, "ground_state": {"method": "r²SCAN", "program": "dft", "energy_above_hull_meV_per_atom": 0, "magnetic_order": "none"}, "notes_on_the_results": {"notes": ["Relaxing moves the nearest atoms: 6 O by between 0.49 Å inwards and 0.26 Å outwards. The distances that shorten by 0.4 Å or more, to under 3.6 Å, are 1 La–O from 3.10 to 2.66 Å, 1 O–O from 2.76 to 1.34 Å, 1 O–O from 3.45 to 3.03 Å, 2 O–O from 3.95 to 3.50 Å and 1 O–O from 4.40 to 3.58 Å.", "The crystal's gap in r²SCAN is 4.44 eV, and the vacancy leaves 1.0 empty states in it, about 0.9 eV above the valence band. Its filled levels lie up to about 0.1 eV above the valence band.", "Many real oxides, nitrides and halides trap a hole on one or two anions beside a cation's vacancy, and a functional without exact exchange tends to spread it. So such a vacancy's empty levels may lie much deeper in the gap, and nothing here shows that it is a shallow acceptor.", "The vacancy is set against the supercell relaxed without it, which lies 0.03 eV under the undistorted crystal. A learned potential (PET-OMat) gave DFT its first guess. It also pushed the atoms around this vacancy to look for other minima, and the lowest that it reached in that way led DFT to the form that counts. Such a search can miss a still lower one. Three further starting structures for DFT had a new bond between two of the vacancy's anions. Those gave no clearly lower form. Also relaxed: the same site from a starting structure with bonded anions, 0.03 eV higher (its largest move is O's 0.86 Å and its shortest new contact is O–O at 1.34 Å); the same site from a starting structure with bonded anions, 0.56 eV higher (its largest move is O's 0.46 Å); the same site from its first guess, 0.63 eV higher (its largest move is La's 0.16 Å)."]}, "run_times": {"this_property": ["The learned potential PET-OMat, relaxations of a supercell with a vacancy (79 atoms, 1 defect position): 3.2 min on 16 vCPUs (AMD EPYC).", "r²SCAN relaxation in a fixed cell, 11 runs (9 k-points): from 22 s (79 atoms, 6 steps) to 3.2 min (79 atoms, spin-polarised, 12 steps) on 16 vCPUs (AMD EPYC), summing to 16 min.", "r²SCAN single point, 17 runs: from 16 s to 90 s (both of those: 79 atoms, 9 k-points, spin-polarised) on 16 vCPUs, summing to 15 min.", "r²SCAN single point, 2 runs (10 atoms): 3 s (72 k-points) and 3 s (128 k-points) on 4 vCPUs (AMD EPYC).", "r²SCAN single point (79 atoms, 9 k-points, spin-polarised): 24 min on 16 vCPUs (AMD EPYC).", "Together these used 15 vCPU-hours.", "Its runs, timed or not, include those on the perfect crystal, but not any shared ones behind its element's energy."]}}